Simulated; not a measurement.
{"formula": "K2Cr2NpS6", "space_group": "C2/m", "property": "Bader charges", "method": {"name": "r²SCAN, with Bader's analysis of the density", "program": "our DFT code", "known_error": "In our tests on over 100 crystals, our DFT code's and VASP's mean charges of an element differed by 0.01 e in the median, and by about 0.3 e at most, in perchlorates, where our DFT code's match a calculation with all the electrons."}, "notes": ["A Bader charge is not an oxidation state: in a salt it's usually smaller, and in an alloy it also counts how the atoms share the space.", "Our own script averages the atoms' charges, and gives any maximum of the density on a bond between two like atoms of a non-metal or metalloid to those atoms.", "The values leave out spin–orbit coupling.", "The remaining notes are on the crystal's structure and ground state.", "A partly filled 5f shell has several states in r²SCAN, and a calculation can end in one that is up to 0.1 eV per atom above the lowest, with another gap and another ranking of the magnetic orders.", "The ground state's moments on neptunium are the spins alone, without the orbital moments that spin–orbit coupling brings. The real moments on neptunium, and their order, may be quite different, or they may vanish.", "r²SCAN puts the filled 5f levels of neptunium too high and the empty ones too low, so the real gap may be much wider than r²SCAN's.", "r²SCAN can choose the wrong magnetic order, or give one to a crystal that really has none."], "caution": "The crystal's structure or ground state is in some doubt; see the notes after the results.", "structure": {"cell": {"a": 6.317, "b": 11.107, "c": 7.748, "beta": 105.16}, "sites": [["K", "4g", 0, 0.1619, 0], ["Cr", "4h", 0, 0.3333, 0.5], ["Np", "2c", 0, 0, 0.5], ["S", "4i", 0.3037, 0, 0.3147], ["S", "8j", 0.2375, 0.1809, 0.6828]], "relaxed_in": "r²SCAN", "starting_structure": "a calculated one from the Alexandria database"}, "values": {"mean_charges_e": {"K": 0.82, "Cr": 1.41, "Np": 2.01, "S": -1.08}, "mean_basin_volumes_Å3": {"K": 21.7, "Cr": 10.0, "Np": 18.8, "S": 28.8}}, "ground_state": {"method": "r²SCAN", "program": "our DFT code", "energy_above_hull_meV_per_atom": 2, "magnetic_order": "ferromagnetic", "kind_of_order_is_decided_in_this_method": false}, "notes_on_the_results": {"notes": ["The basins leave out 3% of the cell, where the density is under 0.001 electrons per bohr³.", "The remaining notes are on the crystal's structure and ground state.", "The magnetic order is undecided, since the runs disagree on how the lowest states rank.", "The magnetic order is in doubt, since the runs that ranked the orders may have filled the orbitals differently."]}, "run_times": {"this_property": ["Our DFT code, r²SCAN single point with Bader charges (11 atoms, 180 k-points, spin-polarised): 46 s on 16 vCPUs (Intel Xeon)."]}}